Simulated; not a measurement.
{"formula": "RhAuSn4", "space_group": "Pbam", "property": "relaxed structure and formation energy", "method": {"name": "r²SCAN", "program": "dft", "known_error": "On alloys and other crystals with few anions or none in our tests, it missed measured formation enthalpies by 0.05 eV per atom and volumes by 1.5% on average. Its competing phases and elements may have used any of our builds. Put on one zero, their energies agreed within 0.13 meV per atom in nine of ten, but about one magnetic run in fifty ended in another state."}, "notes": ["A learned potential took the relaxation's first steps, and DFT finished it. No distortion of lower symmetry was looked for, except any that an order of spins or orbitals brings, so the crystal may be unstable against one.", "The values with spin–orbit coupling rest on a further run, with no atom moved. All the others leave it out.", "The hull is built from a list of measured and predicted phases of these elements, in the same method. Most of those were relaxed by a learned potential and then loosely by DFT, which in a few left the potential's cell as it was.", "In our tests the cohesive energies of 22 transition metals missed by 0.4 eV per atom on average, and a compound carries its elements' errors in proportion.", "The states at the Fermi level are averaged over about 0.1 eV.", "A label such as Sn1 counts that element's sites, in the structure's order.", "The formation energy is relative to fcc Rh, fcc Au and grey Sn.", "r²SCAN puts grey tin, the reference for Sn, about 0.1 eV per atom too far below white tin, the metal (against the real difference in Mehl et al., arXiv:2010.07168). So a metal's formation energy can be about 0.1 eV too high for each Sn atom, as our fit to measured intermetallics also finds, with a wide scatter. That changes its energy above the hull only where elemental Sn is a competing phase."], "values": {"formation_energy_eV_per_atom": -0.162, "energy_above_hull_meV_per_atom": 90, "cohesive_energy_eV_per_atom": 3.81, "band_gap_eV": 0.0, "states_at_fermi_level_per_eV_per_atom": 0.32, "unenhanced_sommerfeld_coefficient_mJ_per_K2_per_mol_of_atoms": 0.76, "density_g_per_cm3": 9.59, "volume_Å3_per_atom": 22.35, "magnetic_order": "none", "formation_energy_with_spin_orbit_eV_per_atom": -0.166, "band_gap_with_spin_orbit_eV": 0.0, "states_at_fermi_level_with_spin_orbit_per_eV_per_atom": 0.3, "dimensions_of_bonding": 3, "is_polar": false, "nearest_neighbours_Å": {"Rh–Sn": 2.69, "Au–Sn": 2.73}, "neighbours": {"Rh": "8 Sn (2 at 2.69, 2 at 2.84 and 4 at 2.91 Å)", "Au": "8 Sn (2 at 2.73, 2 at 2.91 and 4 at 2.97 Å)", "Sn1": "2 Rh at 2.69 and 2.84 Å, 2 Au at 2.97 Å and 3 Sn (2 at 3.05 and 1 at 3.06 Å)", "Sn2": "2 Au at 2.73 and 2.91 Å, 3 Sn (1 at 2.81 and 2 at 3.05 Å) and 2 Rh at 2.91 Å"}, "lowest_mixture_of_other_formulas": [{"formula": "RhSn2", "space_group": "Fm-3m", "share_of_atoms": 0.5, "formation_energy_eV_per_atom": -0.407, "structure_is_by_analogy": true}, {"formula": "Au2Sn3", "space_group": "Pnma", "share_of_atoms": 0.417, "formation_energy_eV_per_atom": -0.115, "structure_is_from": "our own calculations"}, {"formula": "Sn", "share_of_atoms": 0.083}], "energy_above_that_mixture_meV_per_atom": 90}, "structure": {"cell": {"a": 7.22, "b": 7.3, "c": 5.089}, "sites": [["Rh", "2a", 0, 0, 0], ["Au", "2d", 0, 0.5, 0.5], ["Sn", "4g", 0.1559, 0.3578, 0], ["Sn", "4h", 0.1455, 0.1282, 0.5]], "relaxed_in": "r²SCAN", "before_relaxation": {"source": "a calculated one from the Alexandria database", "space_group": "Pbam", "cell": {"a": 7.276, "b": 7.322, "c": 5.184}, "sites": [["Rh", "2a", 0, 0, 0], ["Au", "2d", 0, 0.5, 0.5], ["Sn", "4g", 0.1562, 0.3582, 0], ["Sn", "4h", 0.1455, 0.1296, 0.5]]}}, "notes_on_the_results": {"notes": ["Another structure of this formula, one from Alexandria in space group P4/mmm, lies 66 meV per atom below the crystal. That structure has a formation energy of −0.228 eV per atom and 23.0 Å³ per atom, and is listed with 6 atoms in its primitive cell. On its own mesh of k-points, that structure's gap is zero in r²SCAN.", "No lower state came from starting with parallel or opposed spins."]}, "run_times": {"relaxation_and_ground_state": ["The learned potential PET-MAD, first guess at the structure, which DFT may not use (12 atoms): 12 s on 4 vCPUs (AMD EPYC).", "r²SCAN single point, 5 runs (12 atoms): from 15 s (128 k-points, light settings) to 38 s (128 k-points, spin-polarised, light settings) on 4 vCPUs (Intel Xeon), summing to 2.3 min.", "r²SCAN single point, 6 runs: from 11 s (12 atoms, 128 k-points, spin-polarised, light settings) to 40 s (24 atoms, 4×4×4 k-mesh, spin-polarised, light settings) on 16 vCPUs (Intel Xeon), summing to 2.6 min.", "r²SCAN relaxation, 2 runs (12 atoms): 9 s (144 k-points, 6 steps) and 28 s (350 k-points, 4 steps) on 16 vCPUs.", "r²SCAN single point with band energies (12 atoms, 160 k-points, bands at 174 k-points): 23 s on 16 vCPUs (Intel Xeon).", "r²SCAN single point with density of states (12 atoms, 64 k-points, 512-point k-mesh for the density of states): 13 s on 16 vCPUs (Intel Xeon).", "r²SCAN+SOC single point with density of states (12 atoms, 64 k-points, 512-point k-mesh for the density of states): 34 s on 16 vCPUs (Intel Xeon).", "Together these used 80 vCPU-minutes."]}}